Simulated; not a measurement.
{"formula": "CaCuO2", "space_group": "Cmmm", "property": "Bader charges", "method": {"name": "r²SCAN+U (U = 3 eV on Cu), with Bader's analysis of the density", "program": "our DFT code", "known_error": "In our tests on over 100 crystals, our DFT code's and VASP's mean charges of an element differed by 0.01 e in the median, and by about 0.3 e at most, in perchlorates, where our DFT code's match a calculation with all the electrons."}, "notes": ["Sites are numbered by element in the order of the structure's list, and are given only where an element's atoms differ by 0.05 e or more.", "A Bader charge is not an oxidation state: in a salt it's usually smaller, and in an alloy it also counts how the atoms share the space.", "Our own script averages the atoms' charges, and gives any maximum of the density on a bond between two like atoms of a non-metal or metalloid to those atoms.", "The remaining notes are on the crystal's structure and ground state.", "In our tests on ten oxides and oxychlorides of divalent Cu, the gap in r²SCAN with a U missed measured ones by 0.4 eV on average, and was from 1.0 too narrow to 0.4 too wide.", "r²SCAN+U can choose the wrong magnetic order, or give one to a crystal that really has none."], "caution": "The crystal's structure or ground state is in some doubt; see the notes after the results.", "structure": {"cell": {"a": 6.582, "b": 9.274, "c": 3.133}, "sites": [["Ca", "4e", 0.25, 0.25, 0], ["Cu", "2c", 0.5, 0, 0.5], ["Cu", "2d", 0, 0, 0.5], ["O", "4g", 0.1955, 0, 0], ["O", "4j", 0, 0.2983, 0.5]], "relaxed_in": "r²SCAN+U (U = 3 eV on Cu)", "starting_structure": "a calculated one from the Materials Project"}, "values": {"mean_charges_e": {"Ca": 1.54, "Cu": 1.05, "O": -1.3}, "charges_of_unlike_sites_e": {"O1": -1.23, "O2": -1.37}, "mean_basin_volumes_Å3": {"Ca": 10.9, "Cu": 11.0, "O": 13.0}}, "ground_state": {"method": "r²SCAN+U", "program": "our DFT code", "energy_above_hull_meV_per_atom": 89, "magnetic_order": "antiferromagnetic"}, "notes_on_the_results": {"notes": ["The remaining notes are on the crystal's structure and ground state.", "Another structure of this formula, one from the Materials Project in space group P4/mmm, lies 76 meV per atom below the crystal."]}, "run_times": {"this_property": ["Our DFT code, r²SCAN+U single point with Bader charges (16 atoms, 192 k-points, spin-polarised): 22 s on 16 vCPUs (AMD EPYC)."]}}